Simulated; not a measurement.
{"formula": "Sb2AsS2", "space_group": "C2/m", "property": "surface energy and band edges", "of": {"face": "(1 0 -1)", "termination": "S, with Sb at 0.56 Å beneath it as cut"}, "method": {"name": "r²SCAN+rVV10 on a slab, with HSE06 for the band edges that are marked so", "program": "dft", "known_error": "In our tests on ten faces, ionisation energies were on average 0.4 eV off in HSE06 and 0.8 in r²SCAN, and up to 1.1 and 1.7 too low (MgO), and seven faces' affinities 0.3 and 0.4 eV off on average, and up to 0.9 and 1.2; the surface energy is untested."}, "notes": ["The band edges given are the crystal's own.", "Broken As–As bonds may be left dangling, and a face that rebonds can have a far lower energy and other band edges.", "The surface stress is rough: in our test on one face of a metal, it went from 0.8 to 1.9 N/m with the mesh and the thickness.", "Layers, chains or molecules can stay where the learned potential left them, with forces under the limit, so the outer atoms' moves are unsure.", "The cut breaks 2.0 As–As (2.43 Å) bonds per nm², for the two new faces together.", "The slab is bare and stoichiometric. A learned potential (PET-OMat) chose its cut and starting positions, from which r²SCAN+rVV10 relaxed it, with its middle held. A reconstruction may have been missed.", "The values leave out spin–orbit coupling."], "caution": "Some of these results are doubtful; see the notes after them.", "structure": {"cell": {"a": 10.886, "b": 3.95, "c": 12.747, "beta": 116.44}, "sites": [["Sb", "4i", 0.0499, 0, 0.3301], ["Sb", "4i", 0.1909, 0, 0.1011], ["As", "4i", 0.3949, 0, 0.5117], ["S", "4i", 0.2037, 0, 0.7369], ["S", "4i", 0.3996, 0, 0.0747]], "relaxed_in": "r²SCAN+rVV10", "starting_structure": "a measured one from the Crystallography Open Database", "slab": {"atoms": 50, "thickness_A": 24.8, "surface_cell": {"a": 3.95, "b": 12.55, "gamma": 90.0}}}, "values": {"surface_energy_J_per_m2": 0.57, "ionisation_energy_eV": 5.15, "electron_affinity_eV": 4.79, "ionisation_energy_hse06_eV": 5.23, "electron_affinity_hse06_eV": 4.59, "work_function_eV": 5.38, "gap_at_face_eV": 0.0, "tensile_surface_stress_averaged_over_directions_N_per_m": 0.9, "outer_atoms_move_out_from_slab_middle_A": {"S": 0.27}}, "ground_state": {"method": "r²SCAN+rVV10", "program": "dft", "energy_above_hull_meV_per_atom": 0, "magnetic_order": "none"}, "notes_on_the_results": {"notes": ["The face has states of its own at the Fermi level. Moments or a larger reconstruction could open a gap and lower the energy.", "In the slab's middle the Fermi level lies 0.2 eV under the crystal's gap. In a thick crystal, charge would pass between the face and the inside and bend the bands, so the ionisation energy and the affinity may be too low by about as much.", "HSE06 was run on a mesh that is coarse for a slab with no gap, so its band edges are less sure.", "Another cut of this face gives 0.53 J/m².", "The remaining notes are on the crystal's structure and ground state.", "In r²SCAN+rVV10, a gap as narrow as this crystal's is often half the real one, or less."]}, "run_times": {"this_property": ["The learned potential PET-OMat, first guess at the structure, which DFT may not use (10 atoms): 16 s on 4 vCPUs (AMD EPYC).", "The learned potential PET-OMat, screening and relaxations of candidate slabs, 3 runs (at most 128 atoms): from 53 s (1 face) to 4.3 min (16 faces) on 16 vCPUs (AMD EPYC), summing to 6.6 min.", "r²SCAN+rVV10 relaxation in a fixed cell, 9 runs (cell with vacuum): from 2.5 min (30 atoms, 30 k-points, 2 steps) to 11 min (30 atoms, 12 k-points, 12 steps) on 16 vCPUs (AMD EPYC), summing to 56 min.", "r²SCAN+rVV10 single point, 16 runs: from 7 s (10 atoms, 168 k-points) to 4.7 min (50 atoms, 70 k-points, cell with vacuum) on 16 vCPUs, summing to 19 min.", "r²SCAN+rVV10 single point with band energies, 3 runs (24 k-points, cell with vacuum): from 93 s (40 atoms, bands at 26 k-points) to 6.0 min (50 atoms, bands at 21 k-points) on 16 vCPUs, summing to 13 min.", "r²SCAN+rVV10 single point with band energies, 2 runs (10 atoms, bands at 1 k-point): 18 s (100 k-points) and 19 s (108 k-points) on 4 vCPUs (AMD EPYC).", "HSE06 single point with band energies (10 atoms, 100 k-points, bands at 3 k-points): 39 min on 16 vCPUs (AMD EPYC).", "HSE06 single point, 4 runs (30 atoms, cell with vacuum): from 12 min (10 k-points) to 53 min (12 k-points) on 16 vCPUs (AMD EPYC), summing to 2.4 h.", "Together these used 74 vCPU-hours.", "These runs were for 4 cuts of its faces together."]}}